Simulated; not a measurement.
{"formula": "AlPS4", "space_group": "P-1", "property": "relaxed structure and formation energy", "method": {"name": "r²SCAN+rVV10", "program": "dft", "known_error": "On crystals of molecules or chains in our tests, it missed measured formation enthalpies by 0.07 eV per atom and volumes by 3% on average. Its competing phases and elements may have used any of our builds. Put on one zero, their energies agreed within 0.13 meV per atom in nine of ten, but about one magnetic run in fifty ended in another state."}, "notes": ["A learned potential took the relaxation's first steps, and DFT finished it. No distortion of lower symmetry was looked for, except any that an order of spins or orbitals brings, so the crystal may be unstable against one.", "The hull is built from a list of measured and predicted phases of these elements, in the same method. Most of those were relaxed by a learned potential and then loosely by DFT, which in a few left the potential's cell as it was.", "A label such as S1 counts that element's sites, in the structure's order.", "The formation energy is relative to fcc Al, black P (measured enthalpies usually start from red P or else from white P, which lies higher) and orthorhombic S₈.", "The gap in r²SCAN+rVV10 is typically 20 to 30% too narrow, by our tests."], "structure": {"cell": {"a": 5.786, "b": 6.731, "c": 6.877, "alpha": 96.08, "beta": 98.06, "gamma": 90.71}, "sites": [["Al", "2i", 0.227, 0.3702, 0.368], ["P", "2i", 0.2892, 0.7164, 0.7197], ["S", "2i", 0.0587, 0.7324, 0.9129], ["S", "2i", 0.0731, 0.7235, 0.4489], ["S", "2i", 0.4413, 0.0878, 0.2562], ["S", "2i", 0.4548, 0.4409, 0.7176]], "relaxed_in": "r²SCAN+rVV10", "before_relaxation": {"source": "a calculated one from the Alexandria database", "space_group": "P-1", "cell": {"a": 5.801, "b": 7.476, "c": 7.708, "alpha": 100.08, "beta": 97.45, "gamma": 90.03}, "sites": [["Al", "2i", 0.2283, 0.3761, 0.3733], ["P", "2i", 0.2858, 0.7013, 0.7061], ["S", "2i", 0.0554, 0.7158, 0.8833], ["S", "2i", 0.069, 0.7043, 0.4652], ["S", "2i", 0.4493, 0.1166, 0.2695], ["S", "2i", 0.4585, 0.4527, 0.6955]]}}, "values": {"formation_energy_eV_per_atom": -0.636, "energy_above_hull_meV_per_atom": 53, "cohesive_energy_eV_per_atom": 3.9, "band_gap_eV": 2.74, "gap_is_direct": false, "least_direct_gap_eV": 2.82, "density_g_per_cm3": 2.35, "volume_Å3_per_atom": 21.96, "magnetic_order": "none", "dimensions_of_bonding": 1, "is_polar": false, "nearest_neighbours_Å": {"P–S": 2.01, "Al–S": 2.39}, "neighbours": {"Al": "6 S at 2.39 to 2.58 Å [AlS₆ octahedron, angles 82 to 112°]", "P": "4 S (2 at 2.01 and 2 at 2.10 Å)", "S1": "1 P at 2.01 Å and 1 Al at 2.39 Å (P–S–Al 85°)", "S2": "1 P at 2.10 Å and 2 Al at 2.40 and 2.58 Å", "S3": "1 P at 2.01 Å and 1 Al at 2.40 Å (P–S–Al 85°)", "S4": "1 P at 2.10 Å and 2 Al at 2.40 and 2.57 Å"}, "shortest_distances_of_other_pairs_Å": {"Al–Al": 3.73}, "lowest_mixture_of_other_formulas": [{"formula": "Al2P4S13", "space_group": "P-1", "share_of_atoms": 0.792, "formation_energy_eV_per_atom": -0.515, "structure_is_by_analogy": true}, {"formula": "Al2S3", "space_group": "I4_1/amd", "share_of_atoms": 0.208, "formation_energy_eV_per_atom": -1.26, "structure_is_from": "the Materials Project"}], "energy_above_that_mixture_meV_per_atom": 35}, "measured": ["Measured on AlPS4 (P222): volume 23.99 Å³/atom (diffraction)."], "notes_on_the_results": {"notes": ["Through its 6 S, Al shares edges with 2 Al and 3 P. Through its 4 S, P shares edges with 3 Al.", "The strongest bonds, judged by their lengths, form chains, and the shortest contact between those is S–S at 3.56 Å.", "The crystal lies 53 meV per atom above another structure of this formula, one built by analogy with a form of GaPS₄, in space group P2_1/c. That structure has a formation energy of −0.689 eV per atom and 23.1 Å³ per atom, and is listed with 24 atoms in its primitive cell. On its own mesh of k-points, that structure's gap is 2.7 eV in r²SCAN+rVV10.", "Another structure of this formula, a measured one (COD 1528186) in space group P222, lies 30 meV per atom below the crystal.", "No moments survive from a start with parallel spins.", "The band gap is indirect, from a point near k = (−0.31, 0.04, 0.16) to a point near k = (0.46, 0.07, 0.04). At their nearest, the two edges' k-points lie 0.29 Å⁻¹ apart. The least direct gap lies at a point near k = (0.42, 0.1, 0.01). Here k is in the reciprocal axes of the conventional cell."]}, "run_times": {"relaxation_and_ground_state": ["The learned potential PET-MAD, first guess at the structure, which DFT may not use (12 atoms): 13 s on 4 vCPUs (AMD EPYC).", "r²SCAN+rVV10 single point (12 atoms, 36 k-points, spin-polarised): 6 s on 16 vCPUs (Intel Xeon).", "r²SCAN+rVV10 relaxation, 2 runs (12 atoms): 7 s (160 k-points, 2 steps) and 24 s (36 k-points, 9 steps) on 16 vCPUs (AMD EPYC).", "r²SCAN+rVV10 single point with band energies, 3 runs (12 atoms, 36 k-points): from 7 s (bands at 151 k-points) to 9 s (bands at 68 k-points) on 16 vCPUs (Intel Xeon), summing to 23 s.", "r²SCAN+rVV10 single point with band energies (12 atoms, 36 k-points, bands at 15 k-points): 7 s on 4 vCPUs (AMD EPYC).", "Together these used 17 vCPU-minutes."]}}